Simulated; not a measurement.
{"formula": "Bi2GeO5", "space_group": "Cm", "property": "electronic permittivity and Born charges", "method": {"name": "HSE06 perturbation theory, with the ions held, on the structure from r²SCAN", "program": "dft", "known_error": "In our tests of HSE06 on 19 crystals without moments, the electronic permittivity was typically 2% from the measured one, and at worst 35% too low."}, "notes": ["The indices and the reflectance, at normal incidence, hold well below the gap and above the vibrations, and the polarisability is by Clausius and Mossotti's relation. A single permittivity is a mean over directions, and the single index and the reflectance follow from the mean electronic permittivity. The principal indices are listed lowest first, and the birefringence is their spread.", "Tensors have x along a and y in the plane of a and b, and a Born tensor is that of the atom at its site's listed position, with a row for each direction of the field. An element's sites are numbered in the structure's order.", "The structure's stability wasn't tested in HSE06.", "The values leave out spin–orbit coupling.", "The remaining notes are on the crystal's structure and ground state.", "With spin–orbit coupling a gap in r²SCAN is usually too narrow, so it needn't be nearer the real one than the gap without."], "structure": {"cell": {"a": 7.539, "b": 8.147, "c": 5.646, "beta": 131.39}, "sites": [["Bi", "4b", 0, 0.229, 0], ["Ge", "2a", 0.0919, 0, 0.614], ["O", "2a", 0.4076, 0, 0.8607], ["O", "2a", 0.9104, 0, 0.7181], ["O", "2a", 0.9328, 0, 0.2095], ["O", "4b", 0.1249, 0.233, 0.7007]], "relaxed_in": "r²SCAN", "starting_structure": "a calculated one from the Alexandria database"}, "values": {"electronic_permittivity": 4.27, "refractive_index": 2.07, "principal_refractive_indices": [1.898, 2.122, 2.172], "birefringence": 0.274, "reflectance_below_the_gap": 0.121, "electronic_polarisability_Å3_per_formula_unit": 16.2, "electronic_permittivity_tensor": [[4.46, 0, -0.2], [0, 4.72, 0], [-0.2, 0, 3.65]], "born_charges_e": [{"site": "Bi", "mean": 4.12, "tensor": [[4.3, -0.13, -0.25], [0, 5.46, -0.36], [-0.31, -0.5, 2.61]]}, {"site": "Ge", "mean": 3.39, "tensor": [[3.15, 0, -0.43], [0, 3.41, 0], [-0.35, 0, 3.63]]}, {"site": "O1", "mean": -2.28, "tensor": [[-1.44, 0, -0.58], [0, -4.16, 0], [-0.44, 0, -1.25]]}, {"site": "O2", "mean": -2.31, "tensor": [[-2.07, 0, 0.88], [0, -3.35, 0], [0.52, 0, -1.53]]}, {"site": "O3", "mean": -2.34, "tensor": [[-1.74, 0, 0.69], [0, -2.82, 0], [0.86, 0, -2.45]]}, {"site": "O4", "mean": -2.35, "tensor": [[-3.25, -0.24, -0.03], [-0.28, -2.0, -0.56], [0.01, -0.38, -1.81]]}]}, "ground_state": {"method": "r²SCAN", "program": "dft", "energy_above_hull_meV_per_atom": 117, "magnetic_order": "none"}, "notes_on_the_results": {"notes": ["The remaining notes are on the crystal's structure and ground state.", "Another structure of this formula, one from the Materials Project in space group Cmc2_1, lies 109 meV per atom below the crystal.", "Without spin–orbit coupling, a wide gap in r²SCAN of an oxide of Bi is typically within about 10% of the measured edge of absorption."]}, "run_times": {"this_property": ["HSE06 single point (8 atoms, 36 k-points): 17 s on 16 vCPUs (Intel Xeon).", "HSE06 DFPT permittivity and Born charges with their ground state (8 atoms, 36 k-points, further k-points of its own for the field's response): 81 s on 16 vCPUs (Intel Xeon).", "Together these used 26 vCPU-minutes."]}}